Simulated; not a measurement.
{"formula": "Fe4Pt", "space_group": "I4/m", "property": "dilute substitutional solute", "of": {"solute": "Mn"}, "method": {"name": "r²SCAN supercell, relaxed in a fixed cell and corrected for its strain", "program": "dft", "known_error": "In pure non-magnetic metals, plain r²SCAN missed 22 measured heats of solution by 0.13 eV on average and up to 0.5, 32 changes of volume by 0.6 Å³ and up to 3.8, with transition metals' the worst, and 18 bindings with a vacancy by 0.07 eV and up to 0.2, and all three heats at saturation were 0.3 to 0.7 eV too high; no compound was checked; no magnet was checked in this functional."}, "notes": ["One atom of Mn took the place of one of Fe or Pt in a ferromagnetic supercell of 60 atoms that repeats every 9.3 Å, and the atoms were relaxed in the fixed cell. Each of two unlike sites was calculated.", "The values leave out spin–orbit coupling.", "The remaining notes are on the crystal's structure and ground state.", "r²SCAN puts the magnetic metals Cr, Fe and Co too low in energy beside many of their compounds, so one that has been made can seem unstable, most of all where that element is among its competing phases.", "r²SCAN can give a metal moments that are too large, or that the real one lacks, and can choose the wrong order."], "values": {"replaces": "Fe", "heat_of_solution_from_its_element_eV": 0.06, "chemical_potential_of_the_replaced_atom_for_that_heat_from_its_element_eV": -0.06, "heat_of_solution_at_saturation_eV": 0.94, "change_of_volume_Å3_per_solute_atom": 2.0, "solute_moment_μB": 3.5}, "structure": {"cell": {"a": 6.597, "c": 2.901}, "sites": [["Fe", "8h", 0.1899, 0.3944, 0], ["Pt", "2a", 0, 0, 0]], "relaxed_in": "r²SCAN", "starting_structure": "a calculated one from the Alexandria database"}, "ground_state": {"method": "r²SCAN", "program": "dft", "energy_above_hull_meV_per_atom": 5, "magnetic_order": "ferromagnetic"}, "notes_on_the_results": {"notes": ["Its heat of solution on Fe is 0.06 eV, counted from antiferromagnetic δ-Mn (space group Im-3m, lower in r²SCAN than its usual form). That is for the growth of the host that favours the solute most, with a chemical potential, counted from the element at 0 K, of −0.06 eV for Fe, in equilibrium with solid Fe₃Pt from Alexandria and solid Fe₅Pt from Alexandria. The heat would be 0.10 eV on Pt, in the growth that favours each. At saturation the heat on Fe is 0.94 eV, with chemical potentials, counted from the elements at 0 K, of −0.88 eV for Mn and −0.06 eV for Fe, in equilibrium with solid Fe₃Pt from Alexandria, solid Fe₅Pt from Alexandria and solid MnPt from the Materials Project. That heat depends on how stable solid Fe₃Pt and solid Fe₅Pt really are, for which only a predicted structure was used. The higher the heat at saturation, the less dissolves.", "With the Mn on Fe, relaxing moves the nearest atoms: 9 Fe by 0.02 Å outwards on average; 3 Pt by under 0.01 Å on average. The Mn ends 0.03 Å off the site, and as nearest neighbours has 11 Fe at 2.54 to 3.05 Å and 3 Pt at 2.60 to 2.88 Å. By the cell's stress and the host's bulk modulus, each atom of Mn would swell the crystal by 2.0 Å³, or 16% of a mean atom's volume. The Mn has a moment of 3.52 μB, along the host's. It changes the crystal's net moment by +0.59 μB.", "On Pt the Mn would change the volume by −1.7 Å³, has a moment of 3.54 μB along the host's, and has 12 Fe at 2.59 to 2.86 Å and 2 Pt at 2.90 Å.", "No site between the atoms was calculated. Each cell was relaxed again after the Mn had been pushed 0.3 Å off its place, so that no symmetry could hold it. That gained no more than 0.02 eV. A lower form may still have been missed. Zero-point motion and the entropy of vibrations are left out."]}, "run_times": {"this_property": ["Choice of a supercell: 3 s on 16 vCPUs (AMD EPYC).", "r²SCAN single point, 9 runs (spin-polarised): from 32 s (60 atoms, 3×3×3 k-mesh) to 16 min (60 atoms, 200 k-points) on 16 vCPUs, summing to 32 min.", "r²SCAN relaxation in a fixed cell, 6 runs (60 atoms, 3×3×3 k-mesh, spin-polarised): from 54 s (3 steps) to 5.3 min (5 steps) on 16 vCPUs (Intel Xeon), summing to 20 min.", "Together these used 14 vCPU-hours.", "Its runs, timed or not, include those on the perfect crystal, but not any shared ones behind its elements' energies and its competing phases."]}}